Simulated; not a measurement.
{"material": "amorphous SiO₂/largely crystalline HfO₂ with an oxide layer of 75% Ti and 25% V", "family": "dipole layers between amorphous silica and largely crystalline hafnia", "design": {"dopant": "V", "codopant": "Ti", "share": 75}, "added_cations_1e14_per_cm2": {"Ti": 5.44, "V": 1.81}, "method": "Learned potentials made this structure. NEP89 quenched the two films, and PET-MAD relaxed them, and then, with every mass set to 25 u, melted the middle of the stack at 5000 K, held it at 3200 K for 4.5 ps, cooled it to 1400 K in 9 ps and then to 100 K, and relaxed it. r²SCAN at 500 eV (PAW, Γ point, dipole correction) then relaxed it for up to 12 steps, towards 0.12 eV/Å. Atoms tagged 0 stayed where the potentials put them, and those tagged 2 moved as one body. The undoped stacks' and crystalline oxides' values were calculated beforehand in the DFT code, with the same PAW files. A threshold shift is the vacuum step of a blank, which is the same stack with a layer of HfO₂, less this stack's.", "check_against_measurements": "This method missed its check: for six elements, differences between mean shifts were 0.32 V off, where 0.25 was allowed and predicting no change gives 0.44. That supports a large change's direction, and not its size. The other quantities are unchecked. Measured with Ti alone, in other stacks: about +0.25 V for 1 nm of its oxide (Maeng et al., Applied Physics Letters 96, 082905, 2010). No measured shift was compared for V.", "limits": "There is no silicon channel, gate metal or fixed charge, and the layer was put at the interface by hand. The potentials have no explicit long-range electrostatics. PET-MAD's energies favour large dipoles more than r²SCAN's do, so it probably exaggerates differences between layers. The slab's free faces can set its gap. The melt's height is fixed by an assumed volume for each oxide, which the added thickness mostly repeats.", "note": "This is one small glass. Its step scatters from glass to glass by 0.6 to 1.2 V, depending on the layer, so only the mean of many is a prediction. A state's shares are as the DFT code divides it among the atoms, and another division would give other shares.", "zero_of_the_shifts": "The blank only adds HfO₂ to HfO₂, which should shift nothing, yet its vacuum step lies 0.26 ± 0.05 V from that of the stack with no layer, for an unknown cause. So the zero of these shifts is unsure by about that much, and those from the blank were mostly more negative than the measured ones. This layer's mean shift is negative from the blank and positive from the stack with no layer, so the calculation doesn't show which way it moves a threshold.", "threshold_shift_of_all_cells_V": {"mean": -0.18, "standard_error": 0.066, "cells": 126, "mean_from_the_stack_with_no_layer": 0.095}, "r2SCAN": {"vacuum_step_hafnia_less_silica_eV": -1.248, "slab_gap_eV": 2.267, "highest_filled_state_shares": {"O": 0.95, "Si": 0.0, "Hf": 0.05, "V": 0.0, "Ti": 0.0}, "lowest_empty_state_shares": {"O": 0.28, "Si": 0.0, "Hf": 0.03, "V": 0.67, "Ti": 0.02}, "threshold_shift_V": -0.679, "largest_force_left_eV_per_angstrom": 0.604, "dopants": {"Ti": {"effective_coordination_number": 4.17, "oxygen_bond_angstrom": 1.875, "share_of_its_oxygens_on_Si": 0.4, "share_of_its_oxygens_on_Hf": 0.6}, "V": {"effective_coordination_number": 3.9, "oxygen_bond_angstrom": 1.73, "share_of_its_oxygens_on_Si": 0.25, "share_of_its_oxygens_on_Hf": 0.5}}, "Si_O_Si_bridges": 41, "oxygens_on_one_Si": 14, "O_O_bonds": 0}, "structure_from_the_learned_potentials": {"cell_angstrom": [10.5, 10.5, 29.0], "elements": "O O O O Si O O Si Si Si O O Si O O O O Si Si O O O O O Si Si O Si O O O O O Si Si Si O Si Si Si Si O O O O O O Si O O O O O O O O O O Si Si Si O O Si O O Si O O O Si O O O O O Hf O O Hf O O O O Hf O O O O O O O Hf O Hf O Hf O O Hf O O Hf Hf Hf Hf O Hf Hf O O Hf O O Hf O O O O O O Hf Hf O Hf O O O O O Hf Hf Hf O O Hf O Hf O O Hf O O O O V O Ti O O Ti O V O O O O O O O O Ti Ti O O Ti O O Ti", "tags": "1011010000011000100100010110010101111111100011011001010111101110100100012111122221221221111122111222111211122112121221212111211212122222122112221111111111111111111111111", "positions_angstrom": [[0.047, 8.002, 9.465], [8.428, 9.501, 7.321], [1.326, 2.644, 9.415], [9.352, 10.448, 13.717], [6.46, 1.243, 5.844], [5.945, 5.814, 13.448], [7.334, 5.438, 5.561], [0.918, 10.482, 6.358], [5.293, 10.36, 8.089], [8.407, 6.592, 6.02], [3.147, 2.494, 5.927], [7.778, 6.311, 11.5], [5.897, 8.887, 10.42], [2.041, 4.934, 5.897], [6.105, 4.55, 7.811], [6.341, 0.931, 7.437], [5.262, 10.229, 9.694], [0.314, 2.493, 8.171], [7.405, 8.448, 8.016], [1.626, 9.886, 10.28], [0.814, 1.424, 7.081], [8.409, 8.034, 5.189], [5.873, 8.886, 7.628], [4.581, 5.178, 10.015], [0.693, 5.272, 6.765], [4.775, 9.362, 12.982], [2.239, 1.533, 11.572], [3.574, 0.929, 5.972], [9.287, 2.164, 8.564], [5.286, 2.703, 9.557], [3.861, 0.274, 7.448], [3.523, 9.694, 12.015], [2.281, 0.068, 5.46], [0.502, 9.491, 9.167], [9.337, 5.628, 16.603], [9.336, 6.416, 11.815], [3.662, 6.153, 12.258], [0.875, 6.633, 9.546], [9.098, 1.312, 9.932], [4.473, 6.412, 13.633], [2.124, 10.424, 11.743], [7.872, 6.982, 7.512], [10.147, 10.115, 5.41], [5.003, 0.852, 5.174], [4.472, 8.026, 13.842], [9.708, 10.376, 9.546], [0.218, 3.897, 7.43], [6.338, 2.328, 10.749], [1.23, 10.262, 13.108], [9.927, 5.966, 5.994], [1.153, 6.205, 7.993], [4.814, 7.693, 10.333], [7.592, 0.254, 5.184], [9.126, 4.197, 15.889], [3.555, 4.084, 7.938], [7.547, 1.34, 10.279], [2.365, 6.737, 10.137], [4.897, 10.44, 14.181], [1.082, 2.504, 11.01], [6.264, 4.364, 6.179], [3.85, 6.448, 10.68], [7.462, 8.741, 14.449], [10.384, 5.921, 10.652], [4.898, 4.13, 8.851], [10.042, 1.928, 11.128], [6.743, 2.852, 5.73], [3.355, 4.049, 6.312], [2.095, 3.828, 15.987], [0.94, 9.397, 7.562], [4.732, 4.597, 5.624], [8.635, 9.6, 5.711], [7.301, 8.537, 9.651], [4.622, 9.539, 22.01], [8.677, 7.846, 20.265], [0.416, 2.395, 13.966], [4.51, 0.76, 16.663], [1.836, 2.854, 19.699], [7.39, 0.792, 23.77], [2.092, 9.537, 21.804], [0.85, 2.539, 23.392], [7.39, 7.795, 23.782], [8.188, 9.79, 17.686], [7.39, 4.288, 23.776], [4.947, 4.293, 23.819], [3.526, 2.422, 15.941], [4.947, 7.787, 23.821], [4.626, 2.541, 22.005], [5.706, 10.081, 19.456], [8.413, 0.804, 19.969], [8.589, 4.225, 20.256], [6.424, 4.782, 19.002], [2.233, 0.9, 15.279], [6.095, 2.54, 23.399], [9.869, 9.538, 22.013], [4.629, 4.224, 18.442], [3.24, 7.715, 20.215], [7.46, 2.707, 19.654], [4.948, 0.792, 23.821], [7.341, 6.048, 21.821], [6.094, 9.539, 23.402], [0.322, 1.957, 18.944], [0.391, 6.265, 16.43], [7.298, 3.172, 15.958], [0.845, 6.04, 23.395], [4.414, 0.784, 18.692], [2.092, 9.246, 19.628], [3.23, 9.622, 18.02], [3.507, 7.789, 22.29], [6.09, 6.04, 23.402], [5.338, 8.569, 16.408], [10.256, 0.819, 16.002], [8.754, 7.791, 22.303], [9.677, 7.77, 12.67], [7.34, 9.541, 21.817], [7.33, 8.311, 16.539], [4.624, 6.041, 22.002], [10.202, 4.293, 23.823], [1.238, 7.458, 18.794], [2.144, 7.792, 23.768], [2.951, 0.751, 20.114], [9.87, 6.043, 22.009], [7.877, 6.084, 19.567], [9.601, 0.853, 17.888], [5.52, 2.408, 19.28], [3.51, 4.29, 22.287], [9.312, 5.091, 12.905], [5.739, 1.59, 12.045], [2.097, 2.542, 21.804], [6.952, 7.629, 18.458], [2.144, 4.286, 23.761], [7.495, 9.386, 19.603], [3.512, 0.79, 22.287], [8.758, 4.292, 22.302], [10.203, 0.791, 23.822], [9.873, 2.543, 22.009], [0.849, 9.537, 23.394], [9.78, 8.638, 15.618], [8.76, 0.791, 22.299], [2.143, 0.787, 23.758], [8.103, 2.345, 17.758], [0.741, 8.264, 16.96], [2.094, 6.046, 21.808], [10.201, 7.788, 23.826], [7.346, 2.545, 21.815], [8.136, 6.578, 16.04], [0.676, 0.841, 14.502], [1.046, 4.677, 19.58], [7.242, 4.846, 12.623], [6.965, 1.384, 15.318], [3.159, 5.629, 17.887], [2.218, 5.558, 15.827], [0.449, 9.783, 18.343], [9.076, 8.862, 14.012], [6.919, 3.764, 11.232], [7.096, 3.462, 13.947], [2.374, 8.356, 15.923], [3.188, 2.612, 18.131], [4.413, 2.646, 14.234], [6.07, 9.212, 12.001], [1.201, 3.872, 11.859], [9.18, 5.71, 18.194], [2.243, 6.015, 19.545], [5.831, 1.652, 13.858], [5.335, 3.546, 16.626], [3.49, 4.36, 20.163], [0.388, 4.237, 13.43], [3.791, 5.825, 14.98], [1.315, 5.512, 14.139], [3.909, 9.491, 16.117]]}, "structure_after_r2SCAN": {"cell_angstrom": [10.5, 10.5, 29.0], "elements": "O O O O Si O O Si Si Si O O Si O O O O Si Si O O O O O Si Si O Si O O O O O Si Si Si O Si Si Si Si O O O O O O Si O O O O O O O O O O Si Si Si O O Si O O Si O O O Si O O O O O Hf O O Hf O O O O Hf O O O O O O O Hf O Hf O Hf O O Hf O O Hf Hf Hf Hf O Hf Hf O O Hf O O Hf O O O O O O Hf Hf O Hf O O O O O Hf Hf Hf O O Hf O Hf O O Hf O O O O V O Ti O O Ti O V O O O O O O O O Ti Ti O O Ti O O Ti", "tags": "1011010000011000100100010110010101111111100011011001010111101110100100012111122221221221111122111222111211122112121221212111211212122222122112221111111111111111111111111", "positions_angstrom": [[0.074, 7.949, 9.512], [8.428, 9.501, 7.321], [1.26, 2.649, 9.477], [9.55, 10.225, 13.789], [6.46, 1.243, 5.844], [6.025, 5.761, 13.361], [7.334, 5.438, 5.561], [0.918, 10.482, 6.358], [5.293, 10.36, 8.089], [8.407, 6.592, 6.02], [3.147, 2.494, 5.927], [7.921, 6.216, 11.433], [5.941, 8.876, 10.385], [2.041, 4.934, 5.897], [6.105, 4.55, 7.811], [6.341, 0.931, 7.437], [5.281, 10.223, 9.693], [0.314, 2.493, 8.171], [7.405, 8.448, 8.016], [1.729, 9.785, 10.218], [0.814, 1.424, 7.081], [8.409, 8.034, 5.189], [5.873, 8.886, 7.628], [4.607, 5.158, 10.036], [0.693, 5.272, 6.765], [4.921, 9.35, 12.942], [2.195, 1.431, 11.563], [3.574, 0.929, 5.972], [9.287, 2.164, 8.564], [5.274, 2.685, 9.527], [3.861, 0.274, 7.448], [3.68, 9.699, 11.971], [2.281, 0.068, 5.46], [0.536, 9.432, 9.162], [9.676, 5.422, 16.405], [9.486, 6.242, 11.774], [3.716, 6.22, 12.241], [0.927, 6.59, 9.543], [9.098, 1.254, 9.891], [4.574, 6.402, 13.592], [2.234, 10.323, 11.666], [7.872, 6.982, 7.512], [10.147, 10.115, 5.41], [5.003, 0.852, 5.174], [4.6, 8.028, 13.851], [9.761, 10.337, 9.524], [0.218, 3.897, 7.43], [6.37, 2.282, 10.666], [1.378, 10.004, 13.03], [9.927, 5.966, 5.994], [1.153, 6.205, 7.993], [4.867, 7.682, 10.277], [7.592, 0.254, 5.184], [9.644, 4.038, 15.521], [3.555, 4.084, 7.938], [7.534, 1.253, 10.181], [2.42, 6.742, 10.107], [5.134, 10.4, 14.137], [1.008, 2.42, 11.073], [6.264, 4.364, 6.179], [3.896, 6.458, 10.656], [7.613, 8.468, 14.319], [10.5, 5.748, 10.592], [4.898, 4.13, 8.851], [9.978, 1.825, 11.147], [6.743, 2.852, 5.73], [3.355, 4.049, 6.312], [2.332, 3.616, 15.962], [0.94, 9.397, 7.562], [4.732, 4.597, 5.624], [8.635, 9.6, 5.711], [7.348, 8.537, 9.639], [5.075, 9.281, 21.875], [9.121, 7.566, 20.117], [0.35, 2.059, 14.14], [4.807, 0.577, 16.523], [2.274, 2.655, 19.581], [7.844, 0.535, 23.634], [2.546, 9.279, 21.668], [1.304, 2.281, 23.257], [7.843, 7.537, 23.646], [8.564, 9.524, 17.561], [7.843, 4.03, 23.641], [5.4, 4.035, 23.683], [3.778, 2.226, 15.853], [5.4, 7.529, 23.686], [5.079, 2.283, 21.87], [6.125, 9.816, 19.302], [8.853, 0.558, 19.8], [9.065, 3.956, 20.128], [6.817, 4.518, 19.055], [2.561, 0.851, 15.003], [6.548, 2.282, 23.263], [10.322, 9.281, 21.878], [5.061, 3.995, 18.341], [3.65, 7.444, 20.072], [7.874, 2.489, 19.519], [5.401, 0.534, 23.686], [7.794, 5.79, 21.685], [6.547, 9.281, 23.266], [0.796, 1.762, 18.734], [0.66, 6.19, 16.39], [7.67, 3.016, 15.848], [1.298, 5.782, 23.259], [4.826, 0.531, 18.553], [2.516, 9.013, 19.502], [3.605, 9.427, 17.899], [3.96, 7.532, 22.154], [6.543, 5.782, 23.266], [5.688, 8.394, 16.331], [10.894, -0.025, 16.093], [9.207, 7.533, 22.168], [9.895, 7.595, 12.587], [7.793, 9.283, 21.681], [7.68, 8.02, 16.42], [5.077, 5.784, 21.866], [10.656, 4.035, 23.688], [1.702, 7.273, 18.545], [2.597, 7.535, 23.632], [3.404, 0.52, 19.996], [10.323, 5.785, 21.873], [8.334, 5.794, 19.447], [9.995, 0.607, 17.878], [5.959, 2.149, 19.089], [3.963, 4.033, 22.151], [9.366, 4.982, 12.887], [5.796, 1.548, 11.975], [2.55, 2.284, 21.668], [7.377, 7.335, 18.34], [2.597, 4.029, 23.626], [7.902, 9.101, 19.464], [3.965, 0.532, 22.152], [9.211, 4.034, 22.166], [10.656, 0.533, 23.686], [10.326, 2.285, 21.874], [1.302, 9.279, 23.258], [9.82, 8.228, 15.548], [9.214, 0.533, 22.163], [2.596, 0.53, 23.622], [8.572, 2.156, 17.601], [0.964, 8.287, 16.826], [2.547, 5.788, 21.673], [10.654, 7.53, 23.69], [7.799, 2.288, 21.68], [8.324, 6.189, 15.912], [0.945, 0.53, 14.447], [1.472, 4.463, 19.448], [7.326, 4.79, 12.529], [7.261, 1.28, 15.203], [3.558, 5.378, 17.751], [2.4, 5.352, 15.818], [0.75, 9.533, 18.493], [9.233, 8.625, 13.931], [7.005, 3.698, 11.138], [7.319, 3.362, 13.852], [2.577, 8.399, 15.789], [3.608, 2.408, 18.004], [4.686, 2.647, 14.194], [6.192, 9.148, 11.96], [1.09, 3.664, 12.082], [9.445, 5.212, 17.961], [2.647, 5.834, 19.359], [6.081, 1.663, 13.767], [5.792, 3.421, 16.53], [3.91, 4.104, 20.038], [0.291, 4.015, 13.702], [3.906, 5.773, 14.916], [1.379, 5.264, 14.196], [4.275, 9.313, 15.934]]}, "run_times": ["melt and quench of 2 cells with the learned potential PET-MAD, 64 runs (169 atoms): 1,965 to 6,290 s each on 4 vCPUs (AMD EPYC, Intel Xeon).", "r²SCAN relaxation, 128 runs (169 atoms): 113 to 1,026 s each on 16 vCPUs (AMD EPYC, Intel Xeon).", "HSE06 single point, 4 runs (169 atoms): 698 to 1,092 s each on 16 vCPUs (AMD EPYC, Intel Xeon)."]}